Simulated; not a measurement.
{"formula": "K3AgMn2Br9", "space_group": "P-3m1", "property": "orbital make-up of the electronic states", "method": {"name": "r²SCAN+U+rVV10 (U = 1.7 eV on Mn), with Löwdin's projections of the states", "program": "our DFT code", "known_error": "In our tests on eleven compounds of Cr to Ni, VASP's U, which acts on other orbitals than our DFT code's, gave the d states 1 to 9 points more of the valence edge, in one made the lowest empty state another band's, and moved the d states' centre up by up to 0.4 eV and the anion's p down by up to 0.6 in the five where those were compared, while another choice of orbitals often changes a share by 10 to 60% of itself."}, "notes": ["Our DFT code projects the states on free atoms' orbitals, made orthogonal by Löwdin's method, and our own script averages over energy, so counts and shares are approximate.", "A shell's centre is the mean energy of the middle 80% of its filled states, over all its element's atoms, and its marks are the means around their 10% and 90% points. Its count includes its share of the bonds, so a formally empty shell has one too.", "Energies are from the Fermi level, and states are counted down to −12 eV, or −17 for K 3p and Br 4p. A shell may have gaps between its marks, so its centre is a mean and needn't be a level. Weight in a distant band can pull a mark far out, and the centre too.", "The U lowers the filled states of the shell that it acts on and raises the empty ones, so these figures depend on its size.", "Densities of states are of both spins, and are converged to about 5%, except beside narrow peaks and in dips. Those at the Fermi level are averaged over about 0.1 eV, so beside a steep edge they take in its tail.", "The empty d shell of K isn't projected on, though those of Ca, Sr and Ba are. So the other atoms' figures take in part of that weight, and can read up to about a fifth higher than they would beside one of those three.", "The rest of the states lies in shells that aren't named, such as most elements' outer s, or in no orbital, as between the atoms. Most metals' empty p shells aren't projected on, so their neighbours' counts and shares take in part of that weight.", "These states are calculated without spin–orbit coupling, which would split Br 4p.", "The remaining notes are on the crystal's structure and ground state.", "r²SCAN+U+rVV10 can choose the wrong magnetic order, or give one to a crystal that really has none."], "caution": "The crystal's structure or ground state is in some doubt; see the notes after the results.", "structure": {"cell": {"a": 7.483, "c": 9.182}, "sites": [["K", "1a", 0, 0, 0], ["K", "2d", "1/3", "2/3", 0.3426], ["Ag", "1b", 0, 0, 0.5], ["Mn", "2d", "1/3", "2/3", 0.8327], ["Br", "3e", 0.5, 0, 0], ["Br", "6i", 0.1697, 0.8303, 0.6725]], "relaxed_in": "r²SCAN+U+rVV10 (U = 1.7 eV on Mn)", "starting_structure": "a calculated one from the Alexandria database"}, "values": {"filled_shells": {"K 3p": {"electrons_per_atom": 6.0, "centre_eV": -13.25, "lower_mark_eV": -13.3, "upper_mark_eV": -13.2}, "Ag 4d": {"electrons_per_atom": 9.7, "centre_eV": -3.29, "lower_mark_eV": -4.6, "upper_mark_eV": -1.4}, "Mn 3d": {"electrons_per_atom": 5.2, "centre_eV": -3.99, "lower_mark_eV": -4.9, "upper_mark_eV": -1.9}, "Br 4p": {"electrons_per_atom": 5.6, "centre_eV": -2.3, "lower_mark_eV": -4.4, "upper_mark_eV": -1.0}}, "states_at_the_fermi_level_per_eV_per_atom": 0.13, "mean_states_per_eV_per_atom_in_ranges_from_the_fermi_level": {"−1.5 to 0 eV": 0.74, "−0.3 to 0 eV": 0.12, "0 to 0.3 eV": 0.13, "0 to 1.5 eV": 0.044}, "shares_at_the_fermi_level_percent": {"Br 4p": 67, "Ag 4d": 17, "Mn 3d": 13, "the rest": 3}, "states_at_the_fermi_level_per_eV_per_atom_of_its_element": {"Ag 4d": 0.32, "Mn 3d": 0.12, "Br 4p": 0.14}}, "ground_state": {"method": "r²SCAN+U+rVV10", "program": "our DFT code", "energy_above_hull_meV_per_atom": 48, "magnetic_order": "ferromagnetic"}, "notes_on_the_results": {"notes": ["Within 1.5 eV of the Fermi level the density of states, per eV and atom and averaged over about 0.1 eV, is highest (2.00) at −1.45 eV. It stays above half of that from −2.48 to −0.83 eV, which reaches beyond those 1.5 eV. Within 1.5 eV of the Fermi level it is lowest (0.000) at +1.45 eV.", "The remaining notes are on the crystal's structure and ground state.", "The Mn ions lie on a symmetry axis and, by a rough count from the net moment, may have their d level partly filled, and no run started from a Jahn–Teller distortion that alternates from ion to ion. So r²SCAN+U+rVV10 could have missed a gap that needs such a distortion, or an order of the orbitals or charges.", "The electrons with a U may settle in several states, and this is the lowest that a search found in this cell.", "The ground state's Fermi level lies about 0.6 eV below a gap of about 1.8 eV, with 1 hole between them for every 15 atoms.", "The crystal comes out as a metal with its U, which suits insulators: a U favours moments, and an order of charges or orbitals that would open a gap can be missed."]}, "run_times": {"this_property": ["Our DFT code, r²SCAN+U+rVV10 single point with density of states (15 atoms, 144 k-points, 700-point k-mesh for the density of states, spin-polarised): 1.8 min on 16 vCPUs (Intel Xeon)."]}}